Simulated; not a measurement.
{"formula": "LuNbO4", "space_group": "P2/c", "property": "point defect", "of": {"defect": "F on O's site", "site": ["O", "4g", 0.2503, 0.0744, 0.5891]}, "method": {"name": "HSE06 supercell at one k-point, with the atoms held where r²SCAN left them after a search in PBEsol, and corrected for its size", "program": "VASP 6.6.1, with our DFT code for the band gap and the permittivities, and pydefect 0.10.1 for the correction"}, "notes": ["Charges from +1 to −1 were calculated, in a supercell of 96 atoms whose images lie 10.7 Å apart. There, at one mean-value k-point, away from Γ, VASP relaxed eleven defect structures with PBEsol, and then, with r²SCAN, the best at each charge that the defect held. A relaxation stops, often at its first step in the second functional, once it is predicted to gain under 4 meV more in the first or 8 meV in the second, and that gain is counted. One that runs out of steps may have up to 50 meV left. The size correction (after Kumagai and Oba) uses a static permittivity of 15 to 23 by axis. Of two sites it is on the one that is lowest at a charge of +1, by 0.19 eV in PBEsol. Its other charges were started only there, and on another site its levels may differ.", "Only the nearest neighbours are listed, so longer bonds may be left out.", "In such a compound of Nb, HSE06's gap may be too wide as well as too narrow, and the levels' depths err with it.", "The remaining notes are on the crystal's structure and ground state.", "In a wide-gap oxide of Ti, V, Nb, Ta, Mo or W, the gap in r²SCAN is typically 0 to 15% below the measured edge of absorption, by our tests."], "caution": "Some of these results are doubtful; see the notes after them.", "structure": {"cell": {"a": 5.051, "b": 5.358, "c": 5.246, "beta": 95.29}, "sites": [["Lu", "2e", 0, 0.2409, 0.25], ["Nb", "2f", 0.5, 0.7088, 0.25], ["O", "4g", 0.2503, 0.0744, 0.5891], ["O", "4g", 0.2605, 0.4403, 0.9799]], "relaxed_in": "r²SCAN", "starting_structure": "a calculated one from the Materials Project"}, "values": {"host_band_gap_eV": 4.97, "stable_charges": [1, 0], "further_charges_may_be_stable": true, "transition_levels": [{"charges": "+1/0", "above_valence_band_eV": 3.88, "below_conduction_band_eV": 1.09}]}, "ground_state": {"method": "r²SCAN", "program": "our DFT code", "energy_above_hull_meV_per_atom": 0, "magnetic_order": "none"}, "notes_on_the_results": {"notes": ["VASP then ran HSE06 on two of the defect's structures and on the perfect cell, with the atoms held. Those are the states that were stable in r²SCAN or might become so, and the hybrid hasn't tested any other charge. The valence-band top is the perfect cell's highest level, moved by r²SCAN's step from its k-point to the true top, and the gap of 5.0 eV is HSE06's by our DFT code.", "As the Fermi level rises through the gap, the defect's charge goes from +1 to 0. (+1/0) lies 3.88 eV above the valence-band top and 1.09 eV below the conduction-band bottom. No negative state was found to be stable in the gap.", "Counting from the valence-band top, the study from r²SCAN's energies, in the same gap, has (+1/0) at 3.95 eV.", "At a charge of +1, it has 1 Nb at 2.08 Å and 2 Lu at 2.36 Å, where O had 1 Nb at 1.86 Å and 2 Lu at 2.27 to 2.32 Å. At a charge of 0, with one unpaired electron and 90% of the atoms' spin on one Nb, it has 1 Nb at 2.12 Å and 2 Lu at 2.30 Å, where O had 1 Nb at 1.86 Å and 2 Lu at 2.27 to 2.32 Å.", "At a charge of −1 the extra electrons spread widely from each of the search's usual starting structures that settled in PBEsol, whose conduction band lies too low. So four distorted starting structures were relaxed again at a k-point where that band lies 0.09 eV higher. None gave a settled structure with those electrons localised in the gap. A DX centre isn't ruled out.", "Another form of this crystal is 5 meV per atom lower, so this one may be unstable to a distortion that this supercell can't hold."], "on_the_method": {"known_error": "Twenty donors' levels were 0.13 eV from measured ones on average, but the eight deeper than 0.1 eV were 0.3 off and the worst 1.2."}}, "run_times": {"this_property": ["Our DFT code, r²SCAN single point (12 atoms, 72 k-points): 8 s on 4 vCPUs (Intel Xeon).", "Our DFT code, HSE06 single point with band energies (12 atoms, 40 k-points, bands at 3 k-points): 52 s on 16 vCPUs (AMD EPYC).", "Our DFT code, r²SCAN single point with band energies (12 atoms, 160 k-points, bands at 4 k-points): 13 s on 4 vCPUs (Intel Xeon).", "Our DFT code, r²SCAN DFPT Γ-point phonons, permittivity and Born charges with their ground state (12 atoms, 72 k-points, further k-points of its own for the field's response): 25 s on 16 vCPUs (AMD EPYC).", "pydefect, finite-size charge corrections, 11 runs: 2 to 3 s each on 4 vCPUs, summing to 23 s.", "Its runs, timed or not, include those on the perfect crystal, and the semilocal search for the defect's structures."]}}